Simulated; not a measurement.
{"formula": "Ti5Ge2Si2", "space_group": "Cmce", "property": "Bader charges", "method": {"name": "r²SCAN, with Bader's analysis of the density", "program": "our DFT code", "known_error": "In our tests on over 100 crystals, our DFT code's and VASP's mean charges of an element differed by 0.01 e in the median, and by about 0.3 e at most, in perchlorates, where our DFT code's match a calculation with all the electrons."}, "notes": ["Sites are numbered by element in the order of the structure's list, and are given only where an element's atoms differ by 0.05 e or more.", "A Bader charge is not an oxidation state: in a salt it's usually smaller, and in an alloy it also counts how the atoms share the space.", "Our own script averages the atoms' charges, and gives any maximum of the density on a bond between two like atoms of a non-metal or metalloid to those atoms.", "Electrons between the atoms, as in an electride, count as an atom's unless the density has a maximum there."], "caution": "The crystal's structure or ground state is in some doubt; see the notes after the results.", "structure": {"cell": {"a": 12.778, "b": 6.72, "c": 6.643}, "sites": [["Ti", "4a", 0, 0, 0], ["Ti", "16g", 0.1326, 0.1684, 0.3305], ["Ge", "8d", 0.2072, 0, 0], ["Si", "8f", 0, 0.1279, 0.6271]], "relaxed_in": "r²SCAN", "starting_structure": "a calculated one from the Alexandria database"}, "values": {"mean_charges_e": {"Ti": 1.26, "Ge": -1.53, "Si": -1.61}, "charges_of_unlike_sites_e": {"Ti1": 1.18, "Ti2": 1.28}, "mean_basin_volumes_Å3": {"Ti": 10.9, "Ge": 23.7, "Si": 20.4}}, "ground_state": {"method": "r²SCAN", "program": "our DFT code", "energy_above_hull_meV_per_atom": 25, "magnetic_order": "ferromagnetic", "kind_of_order_is_decided_in_this_method": false}, "notes_on_the_results": {"notes": ["The remaining notes are on the crystal's structure and ground state.", "The magnetic order is undecided, since the lowest states are too close to rank with confidence. DFT often gives a metal weak moments that the real one lacks, so this one's may not be real."]}, "run_times": {"this_property": ["Our DFT code, r²SCAN single point with Bader charges (18 atoms, 320 k-points, spin-polarised): 73 s on 16 vCPUs (AMD EPYC)."]}}